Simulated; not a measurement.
{"formula": "Eu5O4(SeO3)2Cl3", "space_group": "C2/m", "property": "Bader charges", "method": {"name": "r²SCAN, with Bader's analysis of the density", "program": "our DFT code", "known_error": "In our tests on over 100 crystals, our DFT code's and VASP's mean charges of an element differed by 0.01 e in the median, and by about 0.3 e at most, in perchlorates, where our DFT code's match a calculation with all the electrons."}, "notes": ["Sites are numbered by element in the order of the structure's list, and are given only where an element's atoms differ by 0.05 e or more.", "A Bader charge is not an oxidation state: in a salt it's usually smaller, and in an alloy it also counts how the atoms share the space.", "Our own script averages the atoms' charges, and gives any maximum of the density on a bond between two like atoms of a non-metal or metalloid to those atoms.", "The remaining notes are on the crystal's structure and ground state.", "r²SCAN puts Eu's filled 4f levels too high, which narrows the gap of a compound of divalent Eu or closes it, and its volume can be 5% too small. It also binds trivalent Eu too weakly, by about 0.6 eV for each Eu atom beyond its usual error, in our test against measurement.", "Beside the open 4f shell of trivalent Ce, Eu or Yb, the gap in r²SCAN usually opens at the 4f levels, and was 4 to 8 times too narrow in our tests on five oxides.", "r²SCAN can choose the wrong magnetic order, or give one to a crystal that really has none."], "caution": "The crystal's structure or ground state is in some doubt; see the notes after the results.", "values": {"mean_charges_e": {"Eu": 2.1, "Se": 2.12, "Cl": -0.77, "O": -1.24}, "charges_of_unlike_sites_e": {"O1": -1.21, "O2": -1.23, "O3": -1.28}, "mean_basin_volumes_Å3": {"Eu": 15.5, "Se": 15.1, "Cl": 31.5, "O": 13.7}}, "structure": {"cell": {"a": 12.551, "b": 5.446, "c": 9.918, "beta": 89.44}, "sites": [["Eu", "2a", 0, 0, 0], ["Eu", "4i", 0.291, 0, 0.8907], ["Eu", "4i", 0.3952, 0, 0.2414], ["Se", "4i", 0.0869, 0, 0.3119], ["Cl", "2d", 0, 0.5, 0.5], ["Cl", "4i", 0.1678, 0, 0.6442], ["O", "4i", 0.216, 0, 0.2699], ["O", "8j", 0.0501, 0.2387, 0.206], ["O", "8j", 0.1457, 0.2532, 0.9413]], "relaxed_in": "r²SCAN", "starting_structure": "a guess, made by putting other elements into another crystal's structure, and relaxing or resizing it with learned potentials"}, "ground_state": {"method": "r²SCAN", "program": "our DFT code", "energy_above_hull_meV_per_atom": 0, "magnetic_order": "ferromagnetic", "kind_of_order_is_decided_in_this_method": false}, "notes_on_the_results": {"notes": ["The remaining notes are on the crystal's structure and ground state.", "One compound that might be among its lowest competing phases, Eu₂O₂(SeO₃) (structure by analogy, space group Aem2, with 32 atoms in its primitive cell), went uncalculated, so the energy above the hull may be too low.", "Its Eu has a moment of about 6 μB, which marks it as trivalent, or nearly so. The real trivalent ion has no moment in its ground state, since its orbital moment, which is left out here, cancels its spin. r²SCAN also puts its one empty majority-spin 4f level at or just above the Fermi level, which closes any real gap or makes it far too narrow.", "The magnetic order is undecided, since the lowest states are too close to rank with confidence."]}, "run_times": {"this_property": ["Our DFT code, r²SCAN single point with Bader charges (20 atoms, 320 k-points, spin-polarised): 2.9 min on 16 vCPUs (AMD EPYC)."]}}